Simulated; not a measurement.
{"formula": "CaAl2O4", "space_group": "P2_1/m", "property": "shifts of the vibrations at Γ with pressure", "method": {"name": "harmonic modes at Γ, from force constants by perturbation theory in r²SCAN, in cells with 2% less and more volume, with the shape and atoms relaxed", "program": "The DFT code, with our own scripts for the modes and their slopes", "known_error": "In our tests on 14 insulators without moments, half of 62 measured slopes, all under 10 cm⁻¹ per GPa, were met within 0.4, and nine in ten within 1.1."}, "notes": ["A Grüneisen parameter is −d ln ν/d ln V, and a slope is that times the frequency over the bulk modulus, both at zero pressure and 0 K.", "In our tests, two codes' Grüneisen parameters differed by up to 0.15 for lines above 170 cm⁻¹, and mostly by up to 0.4 for those from 90 to 150, and none under 90 was compared. For a line near 90 cm⁻¹ that pressure softens fast, they were −5.9 and −4.4.", "Polar modes are taken at their transverse frequencies.", "The cell's angles change too, so the axes' changes needn't add up to the volume's.", "The remaining notes are on the crystal's structure and ground state.", "The gap in r²SCAN is typically 20 to 30% too narrow, by our tests."], "structure": {"cell": {"a": 5.559, "b": 3.761, "c": 7.052, "beta": 101.4}, "sites": [["Ca", "2e", 0.2313, 0.25, 0.4282], ["Al", "2e", 0.3464, 0.25, 0.8712], ["Al", "2e", 0.8442, 0.25, 0.8877], ["O", "2e", 0.0424, 0.25, 0.6969], ["O", "2e", 0.1433, 0.25, 0.0746], ["O", "2e", 0.5568, 0.25, 0.6934], ["O", "2e", 0.6421, 0.25, 0.0715]], "relaxed_in": "r²SCAN", "starting_structure": "a calculated one from the Materials Project"}, "values": {"highest_mode_slope_cm-1_per_GPa": 6.4, "highest_mode_gruneisen_parameter": 1.43, "least_gruneisen_parameter_of_modes_from_50_cm-1": 0.53, "modes": [{"frequency_cm-1": 205, "symmetry": "Bg", "allowed_in": "Raman", "gruneisen_parameter": 1.47, "slope_cm-1_per_GPa": 1.8, "kinetic_energy_and_motion": "Ca 95%"}, {"frequency_cm-1": 450, "symmetry": "Ag", "allowed_in": "Raman", "gruneisen_parameter": 1.58, "slope_cm-1_per_GPa": 4.2, "kinetic_energy_and_motion": "O 81%, Al 19%"}, {"frequency_cm-1": 476, "symmetry": "Ag", "allowed_in": "Raman", "gruneisen_parameter": 0.91, "slope_cm-1_per_GPa": 2.6, "kinetic_energy_and_motion": "O 76%, Al 24%"}, {"frequency_cm-1": 530, "symmetry": "Ag", "allowed_in": "Raman", "gruneisen_parameter": 1.01, "slope_cm-1_per_GPa": 3.2, "kinetic_energy_and_motion": "O 78%, Al 21%; stretches Al–O"}, {"frequency_cm-1": 544, "symmetry": "Ag", "allowed_in": "Raman", "gruneisen_parameter": 0.83, "slope_cm-1_per_GPa": 2.7, "kinetic_energy_and_motion": "O 67%, Al 33%; stretches Al–O"}, {"frequency_cm-1": 582, "symmetry": "Ag", "allowed_in": "Raman", "gruneisen_parameter": 1.25, "slope_cm-1_per_GPa": 4.3, "kinetic_energy_and_motion": "O 75%, Al 25%; stretches Al–O"}, {"frequency_cm-1": 635, "symmetry": "Ag", "allowed_in": "Raman", "gruneisen_parameter": 1.1, "slope_cm-1_per_GPa": 4.1, "kinetic_energy_and_motion": "O 94%; stretches Al–O"}, {"frequency_cm-1": 674, "symmetry": "Ag", "allowed_in": "Raman", "gruneisen_parameter": 0.53, "slope_cm-1_per_GPa": 2.1, "kinetic_energy_and_motion": "O 65%, Al 33%"}, {"frequency_cm-1": 718, "symmetry": "Ag", "allowed_in": "Raman", "gruneisen_parameter": 0.85, "slope_cm-1_per_GPa": 3.6, "kinetic_energy_and_motion": "O 61%, Al 39%; stretches Al–O"}, {"frequency_cm-1": 756, "symmetry": "Bg", "allowed_in": "Raman", "gruneisen_parameter": 1.43, "slope_cm-1_per_GPa": 6.4, "kinetic_energy_and_motion": "O 98%; stretches Al–O"}], "other_modes_as_cm-1_and_gruneisen_parameter": [[157, 3.1], [199, 2.18], [246, 2.06], [254, 1.44], [272, 1.66], [307, 1.56], [317, 1.46], [322, 1.0], [332, 1.97], [337, 1.08], [342, 1.15], [350, 1.09], [354, 0.89], [387, 0.75], [402, 0.72], [406, 0.92], [423, 0.97], [435, 1.63], [455, 1.1], [482, 1.59], [486, 0.62], [519, 3.09], [556, 1.18], [570, 1.21]], "bulk_modulus_GPa": 168, "percent_change_of_axes_for_1_percent_of_volume": {"a": 0.27, "b": 0.36, "c": 0.36}}, "ground_state": {"method": "r²SCAN", "program": "dft", "energy_above_hull_meV_per_atom": 0, "magnetic_order": "none"}, "notes_on_the_results": {"notes": ["5 more frequencies, from 636 to 707 cm⁻¹, aren't listed.", "A separate calculation of its harmonic spectrum, by frozen waves, found no imaginary mode at its own wavevectors."]}, "run_times": {"this_property": ["r²SCAN relaxation in a fixed cell, 7 runs (14 atoms, 280 k-points): from 9 s (2 steps) to 37 s (7 steps) on 16 vCPUs (AMD EPYC), summing to 2.3 min.", "r²SCAN DFPT Γ-point phonons with their ground state, 3 runs (14 atoms, 60 k-points): 75 to 99 s each on 16 vCPUs (AMD EPYC), summing to 4.4 min.", "Together these used 1.8 vCPU-hours."]}}